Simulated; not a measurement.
{"formula": "Pd7Bi2Se2", "space_group": "C2/m", "property": "plasma frequency and Fermi velocity", "method": {"name": "r²SCAN", "program": "The DFT code and BoltzTraP2 26.3.1", "known_error": "In our tests on 28 metals, its plasma frequencies missed the measured ones by 13% in the median and were mostly too high, most of all in the magnets Fe and FeSn, at 1.7 and 2.6 times the measured."}, "notes": ["BoltzTraP2 interpolated the bands from 2062 irreducible k-points. The sums over the Fermi surface are at 300 K, without spin–orbit coupling. The plasma frequency is Drude's, unscreened. All electrons are taken to have one mean free path λ, which isn't calculated. Correlations that make electrons heavier are left out."], "structure": {"cell": {"a": 8.635, "b": 9.054, "c": 5.736, "beta": 110.06}, "sites": [["Pd", "2a", 0, 0, 0], ["Pd", "4i", 0.1755, 0, 0.508], ["Pd", "8j", 0.1703, 0.2525, 0.1783], ["Bi", "4h", 0, 0.2694, 0.5], ["Se", "4i", 0.2737, 0, 0.9746]], "relaxed_in": "r²SCAN", "starting_structure": "a calculated one from the Alexandria database"}, "values": {"plasma_frequency_eV": 3.57, "rms_fermi_velocity_1e5_m_per_s": 4.96, "resistivity_times_mean_free_path_1e-16_ohm_m2": 20.5, "lowest_plasma_frequency_eV": 3.01, "highest_plasma_frequency_eV": 4.45, "resistivity_times_mean_free_path_along_best_axis_1e-16_ohm_m2": 14.3, "resistivity_times_mean_free_path_along_worst_axis_1e-16_ohm_m2": 27.2}, "ground_state": {"method": "r²SCAN", "program": "dft", "energy_above_hull_meV_per_atom": 82, "magnetic_order": "none"}, "notes_on_the_results": {"notes": ["The plasma frequency is 4.45 eV at 5° from [10−1], 3.06 along b and 3.01 at 22° from the normal to the ab plane, with a root mean square of 3.57. On their own k-mesh, these sums have 0.38 states per eV and atom at the Fermi level.", "The resistivity times λ is 14.3 × 10⁻¹⁶ Ω m² at 5° from [10−1], 25.5 along b and 27.2 at 22° from the normal to the ab plane, with a harmonic mean of 20.5."]}, "run_times": {"this_property": ["r²SCAN single point with band energies, 8 runs (11 atoms, 245 k-points): from 17 s (bands at 108 k-points) to 88 s (bands at 1,031 k-points) on 16 vCPUs (Intel Xeon), summing to 6.4 min.", "BoltzTraP2, band interpolation and Boltzmann transport, 4 runs (11 atoms, 5 bands): from 3 s (108 irreducible k-points) to 20 s (2,062 irreducible k-points) on 4 vCPUs (AMD EPYC), summing to 32 s.", "Together these used 1.8 vCPU-hours."]}}